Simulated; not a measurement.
{"formula": "Ba2Ta2TeO10", "space_group": "Pbca", "property": "relaxed structure and formation energy", "method": {"name": "r²SCAN", "program": "dft", "known_error": "On oxides and halides in our tests, it missed measured formation enthalpies by 0.07 eV per atom and volumes by 1% on average. Its competing phases and elements may have used any of our builds. Put on one zero, their energies agreed within 0.13 meV per atom in nine of ten, but about one magnetic run in fifty ended in another state."}, "notes": ["A learned potential took the relaxation's first steps, and DFT finished it. No distortion of lower symmetry was looked for, except any that an order of spins or orbitals brings, so the crystal may be unstable against one.", "The values with spin–orbit coupling rest on a further run, with no atom moved. All the others leave it out.", "The hull is built from a list of measured and predicted phases of these elements, in the same method. Most of those were relaxed by a learned potential and then loosely by DFT, which in a few left the potential's cell as it was.", "In our tests the cohesive energies of 22 transition metals missed by 0.4 eV per atom on average, and a compound carries its elements' errors in proportion.", "A label such as O1 counts that element's sites, in the structure's order.", "The formation energy is relative to bcc Ba, bcc Ta, trigonal Te and O₂ molecules.", "Our list of phases has no other structure of this formula, so none was compared.", "In a wide-gap oxide of Ti, V, Nb, Ta, Mo or W, the gap in r²SCAN is typically 0 to 15% below the measured edge of absorption, by our tests."], "values": {"formation_energy_eV_per_atom": -2.77, "energy_above_hull_meV_per_atom": 0, "cohesive_energy_eV_per_atom": 6.15, "band_gap_eV": 3.96, "gap_is_direct": false, "least_direct_gap_eV": 3.99, "density_g_per_cm3": 6.78, "volume_Å3_per_atom": 15.08, "magnetic_order": "none", "formation_energy_with_spin_orbit_eV_per_atom": -2.764, "band_gap_with_spin_orbit_eV": 3.96, "least_direct_gap_with_spin_orbit_eV": 3.99, "dimensions_of_bonding": 3, "is_polar": false, "nearest_neighbours_Å": {"Ta–O": 1.81, "Te–O": 1.9, "Ba–O": 2.74}, "neighbours": {"Ba": "9 O at 2.74 to 3.18 Å [2 more O at 3.59 to 3.69 Å]", "Ta": "6 O at 1.81 to 2.27 Å [TaO₆ octahedron, uneven bonds, angles 74 to 107°]", "Te": "6 O (2 at 1.90, 2 at 1.94 and 2 at 1.95 Å) [TeO₆ octahedron, angles 84 to 96°]", "O1": "2 Ta at 1.92 and 2.07 Å (130° apart) and 2 Ba at 2.91 and 2.93 Å", "O2": "1 Te at 1.95 Å, 1 Ta at 2.02 Å (Te–O–Ta 105°) and 1 Ba at 2.84 Å", "O3": "1 Te at 1.90 Å, 1 Ta at 2.27 Å (Te–O–Ta 98°) and 2 Ba at 2.78 and 2.89 Å", "O4": "1 Ta at 1.81 Å and 2 Ba at 2.74 and 2.78 Å", "O5": "1 Te at 1.94 Å, 1 Ta at 2.00 Å (Te–O–Ta 130°) and 2 Ba at 2.84 and 3.18 Å"}, "shortest_distances_of_other_pairs_Å": {"Ta–Ta": 3.61, "Ba–Ta": 3.72}, "lowest_mixture_of_other_formulas": [{"formula": "BaTa2O6", "space_group": "Pbam", "share_of_atoms": 0.6, "formation_energy_eV_per_atom": -3.283, "structure_is_by_analogy": true}, {"formula": "BaTeO4", "space_group": "Pbcn", "share_of_atoms": 0.4, "formation_energy_eV_per_atom": -1.948, "structure_is_from": "the Materials Project"}], "energy_above_that_mixture_meV_per_atom": -21}, "structure": {"cell": {"a": 7.225, "b": 12.56, "c": 9.973}, "sites": [["Ba", "8c", 0.0132, 0.1424, 0.3899], ["Ta", "8c", 0.2031, 0.1042, 0.7546], ["Te", "4a", 0, 0, 0], ["O", "8c", 0.0552, 0.5829, 0.8305], ["O", "8c", 0.081, 0.1376, 0.9318], ["O", "8c", 0.122, 0.5541, 0.3461], ["O", "8c", 0.2199, 0.2421, 0.7045], ["O", "8c", 0.2327, 0.5151, 0.595]], "relaxed_in": "r²SCAN", "before_relaxation": {"source": "a guess, made by putting other elements into another crystal's structure, and relaxing or resizing it with learned potentials", "space_group": "Pbca", "cell": {"a": 7.221, "b": 12.592, "c": 9.986}, "sites": [["Ba", "8c", 0.0123, 0.1435, 0.391], ["Ta", "8c", 0.2026, 0.1038, 0.7543], ["Te", "4a", 0, 0, 0], ["O", "8c", 0.0558, 0.5819, 0.8294], ["O", "8c", 0.0816, 0.1378, 0.9319], ["O", "8c", 0.1217, 0.5543, 0.3448], ["O", "8c", 0.2197, 0.2415, 0.7046], ["O", "8c", 0.2348, 0.5161, 0.5935]]}}, "notes_on_the_results": {"notes": ["Through its 9 O, Ba shares faces with 1 Ba and 1 Ta, edges with 2 Ba, 3 Ta and 1 Te, and corners with 2 Ta and 3 Te. Through its 6 O, Ta shares a face with 1 Ba, edges with 3 Ba and 1 Te, and corners with 2 Ba, 2 Ta (Ta–O–Ta 130°) and 1 Te. Through its 6 O, Te shares edges with 2 Ba and 2 Ta, and corners with 6 Ba and 2 Ta.", "The relaxed crystal is itself among the listed phases, one built by analogy with a form of Ba₂Nb₂TeO₁₀.", "No moments survive from a start with parallel spins.", "The band gap is indirect, from a point near k = (0.25, 0, 0) to Γ. At their nearest, the two edges' k-points lie 0.22 Å⁻¹ apart. The least direct gap lies at Γ. Here k is in the reciprocal axes of the conventional cell."]}, "run_times": {"relaxation_and_ground_state": ["The learned potential PET-MAD, first guess at the structure, which DFT may not use (60 atoms): 14 s on 4 vCPUs (AMD EPYC).", "r²SCAN single point, 2 runs (60 atoms): 18 s (12 k-points, spin-polarised) and 43 s (54 k-points) on 16 vCPUs.", "r²SCAN single point (60 atoms, 8 k-points): 27 s on 4 vCPUs (AMD EPYC).", "r²SCAN relaxation (60 atoms, 12 k-points, 7 steps): 28 s on 16 vCPUs (AMD EPYC).", "r²SCAN single point with band energies, 2 runs (60 atoms, 12 k-points): 18 s (bands at 11 k-points) and 42 s (bands at 48 k-points) on 16 vCPUs (AMD EPYC).", "r²SCAN+SOC single point with band energies (60 atoms, 8 k-points, bands at 12 k-points): 64 s on 16 vCPUs (AMD EPYC).", "Together these used 60 vCPU-minutes."]}}